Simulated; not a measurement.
{"formula": "KMo3O9", "space_group": "C2/m", "property": "an insulator's gap by self-consistent GW, with excitons in the screening", "method": {"name": "QSGW with the vertex, starting from the crystal as relaxed in r²SCAN", "program": "Our DFT code; VASP 6.6.1", "in_general": "Quasiparticle self-consistent GW, with a vertex that adds the attraction between electrons and holes to its screening, and so removes most of plain QSGW's excess. A like method missed measured gaps by 0.3 eV on average over 101 crystals (Großmann and colleagues, 2025). Spin–orbit coupling and phonons, which both narrow gaps, are left out. Our DFT code calculates the first step and VASP the further cycles. Our own scripts extrapolate the first step in plane waves and k-points, add the cycles' change, corrected for their coarse mesh, and interpolate onto denser bands."}, "structure": {"cell": {"a": 14.605, "b": 7.658, "c": 6.397, "beta": 92.57}, "sites": [["K", "4i", 0.1896, 0, 0.8379], ["Mo", "4i", 0.3765, 0, 0.3617], ["Mo", "8j", 0.0602, 0.2402, 0.2663], ["O", "4g", 0, 0.2408, 0], ["O", "4i", 0.0384, 0, 0.2955], ["O", "4i", 0.2755, 0, 0.4841], ["O", "4i", 0.3481, 0, 0.1012], ["O", "4i", 0.461, 0, 0.6951], ["O", "8j", 0.0829, 0.2632, 0.5865], ["O", "8j", 0.17, 0.2373, 0.1988]], "relaxed_in": "r²SCAN", "starting_structure": "a measured one from the Crystallography Open Database"}, "values": {"band_gap_by_QSGW_with_the_vertex_in_eV": null, "least_direct_gap_by_QSGW_with_the_vertex_in_eV": null}, "notes_on_the_results": {"notes": ["QSGW with the vertex: no result. With the vertex the cycles or their screening don't settle, or the gap closes, on 4 k-points. It counts as no value, but in a run on 4 k-points, with no correction, the gap in successive cycles was 1.94, 1.94, 1.89, 1.88, 1.93, 1.95, 1.90, 1.91, 1.92, 1.88, 1.94 eV. In the last three the vertex multiplied ε∞ by 1.97, 1.76, 2.44, whereas a sound run has a steady factor of between 1 and 1.5. So coarse a mesh may be the cause.", "Plain QSGW, by VASP on top of our DFT code's G₀W₀ and without spin–orbit coupling or phonons, does give a gap. Between the two edge states HSE06 gives a gap of 1.06 eV, one step of GW from it gives 1.55 and QSGW gives 1.63. The last figure's numerical error is about ±0.24 eV."]}, "run_times": {"this_calculation": ["Our DFT code, G₀W₀@HSE06 quasiparticle energies with their ground state, 2 runs (26 atoms, 916 bands, 100 eV screening cutoff): 34 s (9 k-points) and 51 s (18 k-points) on 16 vCPUs (AMD EPYC).", "Our DFT code, G₀W₀@r²SCAN quasiparticle energies with their ground state, 3 runs (26 atoms, 2 k-points): from 14 s (916 bands, 100 eV screening cutoff) to 50 s (1,825 bands, 165 eV screening cutoff) on 4 vCPUs (AMD EPYC), summing to 92 s.", "Our DFT code, G₀W₀@r²SCAN quasiparticle energies with their ground state (26 atoms, 2 k-points, 3,507 bands, 260 eV screening cutoff): 87 s on 16 vCPUs (AMD EPYC).", "Our DFT code, r²SCAN single point with band energies (26 atoms, 70 k-points, bands at 8 k-points): 11 s on 16 vCPUs (AMD EPYC)."]}}